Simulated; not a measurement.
{"formula": "ZnAs", "space_group": "Pbca", "property": "effective masses", "method": {"name": "r²SCAN without spin–orbit coupling or phonons, as the bare bands' conductivity masses, averaged over each edge's carriers at 300 K", "program": "The DFT code and BoltzTraP2 26.3.1", "known_error": "In our tests against HSE06 with spin–orbit coupling, r²SCAN's mean masses were 8% off for the electrons of 12 semiconductors and 13% off for the holes of nine, which were mostly too light."}, "notes": ["A carrier's mass is the harmonic mean over directions.", "The distance to the next band is the least at one k-point, among the states within 0.1 eV of the edge.", "Coordinates of k are in the reciprocal axes of the conventional cell."], "values": {"electron_mass_mₑ": 0.2, "electron_masses_by_direction_mₑ": {"along a": 0.2, "along c": 0.21, "along b": 0.21}, "electron_density_of_states_mass_mₑ": 0.78, "effective_density_of_conduction_states_at_300_K_per_cm3": 1.7e+19, "conduction_bottom_at": "near k = (0.28, 0.24, 0.12)", "distance_to_the_next_conduction_band_eV": 0.28, "hole_mass_mₑ": 0.31, "hole_masses_by_direction_mₑ": {"along c": 0.19, "along a": 0.34, "along b": 0.65}, "hole_density_of_states_mass_mₑ": 0.56, "effective_density_of_valence_states_at_300_K_per_cm3": 1.1e+19, "valence_top_at": "near k = (0.45, 0, 0)", "distance_to_the_next_valence_band_eV": 0.0}, "structure": {"cell": {"a": 5.676, "b": 7.24, "c": 7.563}, "sites": [["Zn", "8c", 0.0361, 0.1149, 0.1333], ["As", "8c", 0.1367, 0.5738, 0.8991]], "relaxed_in": "r²SCAN", "starting_structure": "a measured one from the Crystallography Open Database"}, "ground_state": {"method": "r²SCAN", "program": "dft", "energy_above_hull_meV_per_atom": 23, "magnetic_order": "none"}, "notes_on_the_results": {"notes": ["The remaining notes are on the crystal's structure and ground state.", "At its size, the gap in r²SCAN is typically 20 to 40% too narrow, by our tests, and can be under half the real one."]}, "run_times": {"this_property": ["r²SCAN single point with band energies, 6 runs (16 atoms, 72 k-points): from 8 s (bands at 39 k-points) to 21 s (bands at 320 k-points) on 16 vCPUs (AMD EPYC), summing to 1.7 min.", "r²SCAN single point with band energies (16 atoms, 72 k-points, bands at 2 k-points): 14 s on 4 vCPUs (AMD EPYC).", "BoltzTraP2, band interpolation and Boltzmann transport (16 atoms, 4 bands, 707 irreducible k-points): 16 s on 4 vCPUs (AMD EPYC).", "Together these used 30 vCPU-minutes."]}}